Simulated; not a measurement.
{"formula": "CuCrO2", "space_group": "R-3m", "property": "the electronic and static permittivities, Born charges and optical vibrations at Γ", "method": {"name": "the dielectric response, starting from the crystal as relaxed in PBE0", "program": "our DFT code", "run_in": "PBE0", "as_run": ["Our DFT code calculated the response to a field and the vibrations at Γ by perturbation theory in PBE0, for the relaxed crystal, in its magnetic order and averaged over that order's domains. The force constants come from a coarser k-mesh than usual, on which soft polar vibrations come out too soft."], "by_quantity": ["birefringence: PBE0, of the electrons alone, at long wavelengths; in size", "refractive index: PBE0, of the electrons alone, at long wavelengths"], "in_general": "Perturbation theory gives the electronic permittivity and, except in most magnets, the Born charges. Where it can't take the ground state's functional, another stands in. Harmonic vibrations give the ions' part. Against measurements, r²SCAN's electronic permittivity was typically 5% off (HSE06's 2%), at worst 31% high or 66% low, and the top frequency 3%. Across 120 crystals, r²SCAN's static permittivity was typically 4% off below 20, and 21% above. Our DFT code gives the electrons' response and force constants. A repeat uses VASP. Our own scripts take slopes where runs give only forces or Berry phases, impose symmetry and sum rules, find the modes, and apply Gonze and Lee's formulas."}, "caution": "Some of these results are doubtful; see the notes after them.", "values": {"electronic_permittivity": 5.52, "static_permittivity": 8.4, "refractive_index": 2.349, "birefringence": 0.274, "lowest_optical_vibration_at_Γ_in_cm⁻¹": 142, "highest_vibration_at_Γ_without_the_longitudinal_shift_in_cm⁻¹": 717, "highest_vibration_at_Γ_with_the_longitudinal_shift_in_cm⁻¹": 780}, "structure": {"cell": {"a": 2.979, "c": 17.052}, "sites": [["Cu", "3a", 0, 0, 0], ["Cr", "3b", 0, 0, 0.5], ["O", "6c", 0, 0, 0.1082]], "relaxed_in": "PBE0", "starting_structure": "a measured one from the Crystallography Open Database"}, "notes_on_the_results": {"notes": ["Our DFT code calculated the response to a field and the vibrations at Γ by perturbation theory in PBE0, for the relaxed crystal, in its magnetic order and averaged over that order's domains. The force constants come from a coarser k-mesh than usual, on which soft polar vibrations come out too soft.", "Electronic permittivity ε∞, with the ions held: 5.94 in the plane of a and b and 4.68 along c, with a mean of 5.52. Well below the gap and above the vibrations, the mean gives a refractive index of 2.349, and the birefringence is 0.274, with the lower index for a field along c.", "Born charges in e, as means over directions: Cu +0.91 (principal values +0.59, +0.59 and +1.54), Cr +3.14 (principal values +2.07, +3.67 and +3.67), O −2.02 (principal values −2.13, −2.13 and −1.81).", "Static permittivity, with the ions free and the cell held: 9.69 in the plane of a and b and 5.92 along c, with a mean of 8.43. Of the 2.92 that the ions add to the mean, 2.49 comes from the vibration at 500 cm⁻¹ (kinetic energy 67% O and 32% Cr) and 0.41 from that at 694 cm⁻¹ (78% O and 13% Cr). The polar vibrations' mean frequency, weighted by what each adds and taken over inverse squares, is 518 cm⁻¹. That leaves out those under 500 cm⁻¹, which together add only 0.01.", "Optical vibrations at Γ, without the longitudinal shift, in cm⁻¹: 142* (×2), 380*, 460 (×2), 500* (×2), 694*, 717. Those marked * are infrared-active. The lowest one's kinetic energy is 56% Cu, 32% Cr and 11% O, and the highest one's 100% O. With the field that a long polar wave brings, the highest frequency in any direction is 780 cm⁻¹, and that vibration's kinetic energy is 78% O and 14% Cr."]}, "run_times": {"this_calculation": ["Our DFT code, PBE0 DFPT Γ-point phonons with their ground state (16 atoms, 24 k-points, spin-polarised): 34 min on 16 vCPUs (AMD EPYC).", "Our DFT code, PBE0 single point (16 atoms, 24 k-points, spin-polarised): 72 s on 16 vCPUs (AMD EPYC).", "Our DFT code, PBE0 DFPT permittivity and Born charges with their ground state (16 atoms, 24 k-points, spin-polarised): 9.8 min on 16 vCPUs (AMD EPYC).", "Our DFT code, PBE0 DFPT permittivity and Born charges with their ground state (16 atoms, 126 k-points, spin-polarised): 37 min on 32 vCPUs (Intel Xeon).", "Together these used 32 vCPU-hours."]}}